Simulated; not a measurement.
{"formula": "ScMn2SiC", "space_group": "Cmcm", "property": "electric field gradients and quadrupole couplings", "method": {"name": "r²SCAN", "program": "dft", "known_error": "In our tests on 74 crystals, none a known magnet or with a U, 83 quadrupole couplings lay typically 10% from the measured ones, but small ones can be far off, and in four salts with nearly degenerate d orbitals Fe's Mössbauer splittings were mostly 1.6 to 3 times too large."}, "notes": ["The gradients are for atoms at rest. Vzz is the tensor's principal value of largest size. A coupling is the size of eQVzz/h, for the isotope's tabulated quadrupole moment Q (Stone, IAEA, INDC(NDS)-0833, 2021).", "The gradients are those of the magnetic state, whose order, uneven filling of the orbitals or slight distortion can give a site a gradient or an asymmetry that the structure's symmetry forbids. Where it makes a site's atoms differ, the largest is given. An NQR line leaves out the hyperfine field of that order, which would split it.", "The remaining notes are on the crystal's structure and ground state.", "r²SCAN can give a metal moments that are too large, or that the real one lacks, and can choose the wrong order."], "caution": "Some of these results are doubtful; see the notes after them.", "structure": {"cell": {"a": 3.521, "b": 10.497, "c": 6.903}, "sites": [["Sc", "4c", 0, 0.4629, 0.25], ["Mn", "8f", 0, 0.1668, 0.0588], ["Si", "4c", 0, 0.7403, 0.25], ["C", "4a", 0, 0, 0]], "relaxed_in": "r²SCAN", "starting_structure": "a calculated one, made by putting other elements into a structure from the Materials Project or the Crystallography Open Database and relaxing it with the learned potential PET-OMat"}, "values": {"sites": {"Sc": {"Vzz_1e21_V_per_m2": 0.45, "asymmetry": 0.79, "Vzz_axis": "along b", "isotope": "45Sc", "quadrupole_coupling_size_MHz": 2.38, "highest_NQR_line_MHz": 0.476}, "Mn": {"Vzz_1e21_V_per_m2": 2.77, "asymmetry": 0.91, "isotope": "55Mn", "quadrupole_coupling_size_MHz": 22.1, "highest_NQR_line_MHz": 5.93}, "Si": {"Vzz_1e21_V_per_m2": 3.29, "asymmetry": 0.41}, "C": {"Vzz_1e21_V_per_m2": -3.21, "asymmetry": 0.41}}}, "ground_state": {"method": "r²SCAN", "program": "dft", "energy_above_hull_meV_per_atom": 28, "magnetic_order": "ferromagnetic"}, "notes_on_the_results": {"notes": ["At Mn, Si and C, a coarser mesh of k-points may change the gradient by up to a quarter, or by 0.04 × 10²¹ V/m² where it is small.", "Where the asymmetry is near 1, Vzz's sign and axis say little."]}, "run_times": {"this_property": ["r²SCAN single point with electric field gradients, 2 runs (10 atoms, spin-polarised): 48 s (1,500 k-points) and 71 s (3,072 k-points) on 16 vCPUs (AMD EPYC)."]}}